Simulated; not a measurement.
{"formula": "CdPo", "space_group": "F-43m", "property": "plasma frequency and Fermi velocity", "method": {"name": "r²SCAN+rVV10", "program": "The DFT code and BoltzTraP2 26.3.1", "known_error": "In our tests on 28 metals, its plasma frequencies missed the measured ones by 13% in the median and were mostly too high, most of all in the magnets Fe and FeSn, at 1.7 and 2.6 times the measured."}, "notes": ["The remaining notes are on the crystal's structure and ground state.", "Nearly all the compounds of Po from which the hull is built are copies of like elements' compounds, so a missing competing phase is likelier than usual."], "caution": "Some of these results are doubtful; see the notes after them.", "structure": {"cell": {"a": 6.706}, "sites": [["Cd", "4a", 0, 0, 0], ["Po", "4c", 0.25, 0.25, 0.25]], "relaxed_in": "r²SCAN+rVV10", "starting_structure": "a measured one from the Crystallography Open Database"}, "values": {"plasma_frequency_eV": null, "rms_fermi_velocity_1e5_m_per_s": null, "resistivity_times_mean_free_path_1e-16_ohm_m2": null}, "ground_state": {"method": "r²SCAN+rVV10", "program": "dft", "energy_above_hull_meV_per_atom": 0, "magnetic_order": "none"}, "notes_on_the_results": {"notes": ["BoltzTraP2 interpolated the bands from 10660 irreducible k-points. The sums over the Fermi surface are at 300 K, without spin–orbit coupling. The plasma frequency is Drude's, unscreened. All electrons are taken to have one mean free path λ, which isn't calculated. Correlations that make electrons heavier are left out. The figures below failed a check, so they are only a guide, and aren't given as values.", "The plasma frequency is 0.16 eV in all directions. The root-mean-square velocity is 5.90 × 10⁵ m/s.", "The resistivity times λ is 17000 × 10⁻¹⁶ Ω m² in all directions. A product of over 999 isn't given as a value, since it is only rough, and the k-mesh's noise can make it far too low.", "With under 0.02 states per eV and atom at the Fermi level the sums are unsure, since the k-meshes may miss or misjudge such small pockets of carriers. The valence and conduction bands overlap by next to nothing, if at all, so the number of carriers depends strongly on the temperature.", "These figures aren't quite converged: between the two densest k-meshes that were used, the plasma frequency differs by 5%.", "A plasma frequency under 0.2 eV may be mostly the k-mesh's noise.", "The remaining notes are on the crystal's structure and ground state.", "The ground state's bands, in r²SCAN+rVV10, touch or overlap only slightly, and that functional can close a real gap."]}, "run_times": {"this_property": ["r²SCAN+rVV10 single point with band energies, 10 runs (2 atoms, 9×9×9 k-mesh): from 5 s (bands at 45 k-points) to 26 s (bands at 560 k-points) on 4 vCPUs (AMD EPYC), summing to 2.3 min.", "r²SCAN+rVV10 single point with band energies, 5 runs (2 atoms, 9×9×9 k-mesh): from 17 s (bands at 1,440 k-points) to 33 s (bands at 3,554 k-points) on 16 vCPUs, summing to 2.4 min.", "BoltzTraP2, band interpolation and Boltzmann transport, 5 runs (2 atoms, 4 bands): from 5 s (45 irreducible k-points) to 30 s (1,440 irreducible k-points) on 4 vCPUs (AMD EPYC), summing to 54 s.", "BoltzTraP2, band interpolation and Boltzmann transport, 2 runs (2 atoms, 4 bands): 2.4 min (3,864 irreducible k-points) and 19 min (10,660 irreducible k-points) on 32 vCPUs (Intel Xeon).", "Together these used 12 vCPU-hours."]}}